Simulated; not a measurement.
{"formula": "BiSb7Te12", "space_group": "C2/m", "property": "point defect", "of": {"defect": "Sn on Bi's site"}, "method": {"name": "r²SCAN+rVV10 supercell at one k-point, searched from several starting structures in PBEsol, corrected for its size, and set against HSE06's band edges", "program": "VASP 6.6.1, with our DFT code for the band edges and the permittivity, and pydefect 0.10.1 for the correction", "known_error": "Twenty donors' levels were 0.15 eV from measured ones on average, but the seven deeper than 0.1 eV were 0.4 off and the worst 1.4; formation energies were 0.5 eV off for Schottky and Frenkel pairs, nearly all in halides, and a like calculation of neutral oxygen vacancies was 0.8 eV off."}, "notes": ["Only the nearest neighbours are listed, so longer bonds may be left out.", "The remaining notes are on the crystal's structure and ground state.", "The ground state's band edges weren't searched for again with spin–orbit coupling, so its gap with that may be too wide. The ground state's two gaps alone don't show whether spin–orbit coupling has inverted the bands.", "Without spin–orbit coupling, the gap in r²SCAN+rVV10 of a compound of Pb, Bi or Po can be far wider than the real one, as it is in PbTe and Bi₂Te₃.", "With spin–orbit coupling a gap in r²SCAN+rVV10 is usually too narrow, unless the bands are inverted, so it needn't be nearer the real one than the gap without."], "structure": {"cell": {"a": 14.898, "b": 17.192, "c": 11.474, "beta": 115.62}, "sites": [["Bi", "4i", 0.1035, 0, 0.8066], ["Sb", "4i", 0.3949, 0, 0.1879], ["Sb", "8j", 0.1004, 0.2498, 0.8055], ["Sb", "8j", 0.146, 0.375, 0.1919], ["Sb", "8j", 0.1477, 0.1257, 0.1908], ["Te", "2a", 0, 0, 0], ["Te", "2b", 0, 0.5, 0], ["Te", "4g", 0, 0.2499, 0], ["Te", "4i", 0.2198, 0, 0.6411], ["Te", "4i", 0.2852, 0, 0.3531], ["Te", "8j", 0.0341, 0.3754, 0.3547], ["Te", "8j", 0.0393, 0.1284, 0.3591], ["Te", "8j", 0.215, 0.2503, 0.6455], ["Te", "8j", 0.2491, 0.3741, -0.0004]], "relaxed_in": "r²SCAN+rVV10", "starting_structure": "an ordered model of a disordered alloy, made by putting other elements into a structure from the Materials Project or the Crystallography Open Database and relaxing it with the learned potential PET-OMat"}, "values": {"host_band_gap_eV": 0.48, "stable_charges": [0, -1], "transition_levels": [{"charges": "0/-1", "above_valence_band_eV": 0.0, "below_conduction_band_eV": 0.48, "kind": "shallow acceptor"}], "formation_energy_with_fermi_level_at_valence_band_top_eV": {"0": 0.01, "-1": 0.01}, "formation_energy_with_fermi_level_in_mid_gap_eV": -0.23, "growth_for_these_energies": {"favours_the_defect": "most", "chemical_potentials_from_elements_at_0_K_eV": {"Sn": -0.65, "Bi": -0.77}, "in_equilibrium_with": ["elemental Te", "solid Sb₂Te₃ from the Materials Project", "solid SnSb₆Te₁₀ (structure by analogy)"]}}, "ground_state": {"method": "r²SCAN+rVV10", "program": "our DFT code", "energy_above_hull_meV_per_atom": 0, "magnetic_order": "none"}, "notes_on_the_results": {"notes": ["Charges from +1 to −1 were calculated, in a supercell of 80 atoms whose images lie 13.7 Å apart. There, at one mean-value k-point, away from Γ, VASP relaxed eight defect structures with PBEsol, and then, with r²SCAN+rVV10, the best at each charge that the defect held. A relaxation stops, often at its first step in the second functional, once it is predicted to gain under 4 meV more in the first or 8 meV in the second, and that gain is counted. One that runs out of steps may have up to 50 meV left. The size correction (after Kumagai and Oba) uses a static permittivity of 24 to over 200 by axis, from our DFT code's perturbation theory with r²SCAN. That functional gives this crystal a direct gap of only 0.34 eV, so the permittivity is a rough one, from a coarse k-mesh that avoids the points of high symmetry.", "Aligned by the mean electrostatic potential, HSE06's valence-band top lies 0.12 eV below r²SCAN+rVV10's, and its conduction-band bottom 0.05 eV above r²SCAN+rVV10's, whose gap is 0.31 eV with the supercell's settings. These values leave out spin–orbit coupling, which narrows the ground state's gap by 0.14 eV. Unless it is said below, a deep level stays put while those edges move, so its depth changes by that edge's shift.", "The level (0/−1) is shallow: no deeper state of its hole was found by a search that began in PBEsol, and a hydrogen-like model with a calculated band mass of 0.14 free-electron masses binds it by under 0.01 eV.", "At a charge of −1, it has 6 Te at 3.06 to 3.21 Å, where Bi had 6 Te at 3.07 to 3.20 Å.", "With the Fermi level less than 0.48 eV below the conduction-band bottom its energy is below zero, so it would form until it had pushed the Fermi level back."]}, "run_times": {"this_property": ["Our DFT code, r²SCAN single point (40 atoms, 8 k-points): 31 s on 4 vCPUs (Intel Xeon).", "Our DFT code, r²SCAN single point (40 atoms, 36 k-points): 30 s on 16 vCPUs (AMD EPYC).", "Our DFT code, r²SCAN single point with band energies, 4 runs (40 atoms, 3×3×3 k-mesh): from 37 s (bands at 30 k-points) to 77 s (bands at 59 k-points) on 16 vCPUs (AMD EPYC), summing to 3.2 min.", "Our DFT code, r²SCAN single point with band energies (40 atoms, 18 k-points, bands at 4 k-points): 75 s on 4 vCPUs (Intel Xeon 6975P-C).", "Our DFT code, HSE06 single point with band energies (40 atoms, 4 k-points, bands at 5 k-points): 10 min on 32 vCPUs (AMD EPYC).", "Our DFT code, r²SCAN DFPT permittivity and Born charges with their ground state (40 atoms, 9 k-points): 3.4 min on one H100 GPU.", "Our DFT code, r²SCAN DFPT Γ-point phonons with their ground state (40 atoms, 9 k-points): 11 s on one H100 GPU.", "pydefect, finite-size charge corrections, 7 runs: 3 to 4 s each on 4 vCPUs (AMD EPYC), summing to 24 s.", "Its runs, timed or not, include those on the perfect crystal, and any on an element, but not those behind its hull of competing phases."]}}